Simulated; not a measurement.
{"formula": "Cu2MoS4", "space_group": "P-42m", "property": "point defect", "of": {"defect": "interstitial H"}, "method": {"name": "r²SCAN+rVV10 supercell at one k-point, searched from several starting structures in PBEsol, corrected for its size, and set against HSE06's band edges", "program": "VASP 6.6.1, with our DFT code for the band edges and the permittivity, our DFT code for the search for higher spins, and pydefect 0.10.1 for the correction"}, "notes": ["Charges from +1 to −1 were calculated, in a supercell of 56 atoms whose images lie 10.7 Å apart. There, at one mean-value k-point, away from Γ, VASP relaxed eleven defect structures with PBEsol, and then, with r²SCAN+rVV10, the best at each charge that the defect held. A relaxation stops, often at its first step in the second functional, once it is predicted to gain under 4 meV more in the first or 8 meV in the second, and that gain is counted. One that runs out of steps may have up to 50 meV left. The size correction (after Kumagai and Oba) uses a static permittivity of 5.0 to 7.7 by axis.", "H₂ is taken as no richer than at 1000 K and 1 bar, and all else is at 0 K. Steam and hydrogen's other gaseous compounds are counted only as solids at 0 K, so in a crystal that hydrogen reduces easily the true formation energy is higher.", "Only its likeliest places were calculated, so a lower one may have been missed. Only the nearest neighbours are listed, so longer bonds may be left out.", "The remaining notes are on the crystal's structure and ground state.", "r²SCAN+rVV10 puts Cu's and Ag's filled d levels too high, so such a compound's gap is typically 0.6 to 1.1 eV too narrow, and can close."], "structure": {"cell": {"a": 5.36, "c": 5.166}, "sites": [["Cu", "2e", 0.5, 0, 0], ["Mo", "1a", 0, 0, 0], ["S", "4n", 0.2404, 0.2404, 0.2494]], "relaxed_in": "r²SCAN+rVV10", "starting_structure": "a calculated one from the Alexandria database"}, "values": {"host_band_gap_eV": 1.83, "stable_charges": [1, 0], "transition_levels": [{"charges": "+1/0", "above_valence_band_eV": 1.0, "below_conduction_band_eV": 0.83}], "formation_energy_with_fermi_level_at_valence_band_top_eV": {"+1": 0.51, "0": 1.51, "-1": 3.55}, "formation_energy_with_fermi_level_in_mid_gap_eV": 1.42, "growth_for_these_energies": {"favours_the_defect": "most", "chemical_potentials_from_elements_at_0_K_eV": {"H": -0.71}, "in_equilibrium_with": ["H₂ gas at 1000 K and 1 bar"]}, "unpaired_electrons": {"+1": 0, "0": 1}, "capture_of_a_carrier": {"charge_before": 0, "captures": "hole", "zero_phonon_line_eV": 1.0, "relaxation_energy_eV": 0.17, "mean_phonon_energy_meV": 46, "huang_rhys_factor": null, "classical_barrier_to_nonradiative_capture_eV": null, "emission_peak_if_radiative_eV": 0.83, "emission_width_at_300_K_eV": 0.24}}, "ground_state": {"method": "r²SCAN+rVV10", "program": "our DFT code", "energy_above_hull_meV_per_atom": 75, "magnetic_order": "none"}, "notes_on_the_results": {"notes": ["Aligned by the mean electrostatic potential, HSE06's valence-band top lies 0.49 eV below r²SCAN+rVV10's, and its conduction-band bottom 0.18 eV above r²SCAN+rVV10's, whose gap is 1.16 eV with the supercell's settings. Unless it is said below, a deep level stays put while those edges move, so its depth changes by that edge's shift.", "No negative state was found to be stable in the gap (though the crossing (0/−1) lies only 0.22 eV inside the conduction band).", "At a charge of +1, it has 1 S at 1.38 Å. At a charge of 0, with one unpaired electron and 71% of the atoms' spin on one Mo, it has 1 S at 1.36 Å.", "Where a closed shell's last filled and first empty orbitals lay close in energy and were at least partly localised, our DFT code relaxed it in r²SCAN+rVV10 both without spin and as a triplet. For the charge of −1, where they lay 0.28 eV apart, the triplet puts an electron into the conduction band, and so isn't counted as a state of the defect; its total energy is 0.02 eV lower than the closed shell's. With the true, wider gap the defect might hold such a triplet, so the spin at −1 is unsure in r²SCAN+rVV10. No state with opposed spins and no net moment was sought.", "At a charge of 0 the defect can capture a hole from the valence-band top, which frees 1.00 eV. The atoms then move, by 3.5 amu^½ Å in mass-weighted distance, and give 0.17 eV to phonons, so the emission peaks at 0.83 eV. By the forces that set off that motion, the phonons' mean energy is 46 meV. That makes the band 0.21 eV wide at half its height in the cold, and 0.24 eV at 300 K. The classical barrier to capture and the Huang–Rhys factor are too sensitive to the small forces that were left on the initial structure to be given. Any error in HSE06's gap passes into these energies. Stiff modes rule the phonons' mean energy, and far softer ones the atoms' motion, so a Huang–Rhys factor made from that energy couldn't be trusted. In our tests in GaN, this method's emission peaks were 0.15 to 0.9 eV too low.", "In r²SCAN+rVV10 the lowest state at a charge of −1 came from the proton's own structure, and lies 0.31 eV below the best from the other starting structures. From +1 to that state the H stays bonded to S, and the highest filled orbital then has its largest share, 34%, on one Mo.", "The remaining notes are on the crystal's structure and ground state.", "Another structure of this formula, one built by analogy with a form of Cu₂WS₄, in space group I-42m, lies 7 meV per atom below the crystal."], "on_the_method": {"known_error": "This sort of defect wasn't checked systematically, but donors' levels deeper than 0.1 eV were 0.4 eV from measured ones on average, and anion vacancies' 0.6 eV; formation energies were 0.5 eV off for Schottky and Frenkel pairs, nearly all in halides, and a like calculation of neutral oxygen vacancies was 0.8 eV off."}}, "run_times": {"this_property": ["Our DFT code, r²SCAN single point, 2 runs (7 atoms): 6 s (54 k-points) and 12 s (250 k-points) on 4 vCPUs (AMD EPYC).", "Our DFT code, r²SCAN single point with band energies, 2 runs (7 atoms, 54 k-points): 8 s (bands at 62 k-points) and 10 s (bands at 24 k-points) on 4 vCPUs (AMD EPYC).", "Our DFT code, HSE06 single point with band energies (7 atoms, 108 k-points, bands at 7 k-points): 61 s on 16 vCPUs (AMD EPYC).", "Our DFT code, r²SCAN single point with band energies (7 atoms, 128 k-points, bands at 4 k-points): 7 s on 4 vCPUs (Intel Xeon).", "Our DFT code, r²SCAN DFPT Γ-point phonons, permittivity and Born charges with their ground state (7 atoms, 96 k-points, further k-points of its own for the field's response): 15 s on 16 vCPUs (AMD EPYC).", "pydefect, finite-size charge corrections, 15 runs: 2 to 3 s each on 4 vCPUs (AMD EPYC), summing to 31 s.", "Our DFT code, r²SCAN+rVV10 relaxation of a supercell's atoms, to compare its spins, 2 runs (57 atoms, 1 k-point): 78 s (3 steps) and 5.0 min (spin-polarised, 5 steps) on 4 vCPUs (Intel Xeon).", "Its runs, timed or not, include those on the perfect crystal, and any on an element, but not those behind its hull of competing phases."]}}